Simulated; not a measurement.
{"formula": "NaZr2F8", "space_group": "C2/m", "property": "electric field gradients and quadrupole couplings", "method": {"name": "r²SCAN", "program": "dft", "known_error": "In our tests on 74 crystals, none a known magnet or with a U, 83 quadrupole couplings lay typically 10% from the measured ones, but small ones can be far off, and in four salts with nearly degenerate d orbitals Fe's Mössbauer splittings were mostly 1.6 to 3 times too large."}, "notes": ["The gradients are for atoms at rest. Vzz is the tensor's principal value of largest size. A coupling is the size of eQVzz/h, for the isotope's tabulated quadrupole moment Q (Stone, IAEA, INDC(NDS)-0833, 2021). A site's number counts its element's sites in the structure's order.", "The gradients are those of the magnetic state, whose order, uneven filling of the orbitals or slight distortion can give a site a gradient or an asymmetry that the structure's symmetry forbids. Where it makes a site's atoms differ, the largest is given. An NQR line leaves out the hyperfine field of that order, which would split it.", "The remaining notes are on the crystal's structure and ground state.", "Without a U, r²SCAN can turn an insulating oxide or halide with moments into a metal.", "r²SCAN can give a metal moments that are too large, or that the real one lacks, and can choose the wrong order."], "caution": "Some of these results are doubtful; see the notes after them.", "structure": {"cell": {"a": 6.65, "b": 9.78, "c": 4.114, "beta": 103.03}, "sites": [["Na", "2a", 0, 0, 0], ["Zr", "4h", 0, 0.3171, 0.5], ["F", "4g", 0, 0.251, 0], ["F", "4i", 0.3964, 0, 0.2195], ["F", "8j", 0.1945, 0.1381, 0.5738]], "relaxed_in": "r²SCAN", "starting_structure": "a calculated one from the Alexandria database"}, "values": {"sites": {"Na": {"Vzz_1e21_V_per_m2": 0.35, "asymmetry": 0.87, "Vzz_axis": "along c", "isotope": "23Na", "quadrupole_coupling_size_MHz": 0.874, "highest_NQR_line_MHz": 0.49}, "Zr": {"Vzz_1e21_V_per_m2": 1.94, "asymmetry": 0.8, "isotope": "91Zr", "quadrupole_coupling_size_MHz": 8.26, "highest_NQR_line_MHz": 2.26}, "F1": {"Vzz_1e21_V_per_m2": 7.59, "asymmetry": 0.35}, "F2": {"Vzz_1e21_V_per_m2": 6.0, "asymmetry": 0.92}, "F3": {"Vzz_1e21_V_per_m2": 5.08, "asymmetry": 0.68}}}, "ground_state": {"method": "r²SCAN", "program": "dft", "energy_above_hull_meV_per_atom": 48, "magnetic_order": "ferromagnetic", "kind_of_order_is_decided_in_this_method": false}, "notes_on_the_results": {"notes": ["At Zr, F1, F2 and F3, a coarser mesh of k-points may change the gradient by up to a quarter, or by 0.04 × 10²¹ V/m² where it is small.", "Where the asymmetry is near 1, Vzz's sign and axis say little.", "The remaining notes are on the crystal's structure and ground state.", "The magnetic order is undecided, since the lowest states are too close to rank with confidence.", "The ground state's Fermi level lies about 0.6 eV above a gap of about 5.8 eV, with 1 electron between them for every 11 atoms, and about 0.5 eV below a gap of about 0.3 eV, with 1 hole between them for every 11 atoms."]}, "run_times": {"this_property": ["r²SCAN single point with electric field gradients, 2 runs (11 atoms, spin-polarised): 30 s (1,536 k-points) and 42 s (672 k-points) on 16 vCPUs."]}}